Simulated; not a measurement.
{"formula": "La2Pd4Ga3Bi", "space_group": "P-4m2", "property": "relaxed structure and formation energy", "method": {"name": "r²SCAN", "program": "our DFT code", "known_error": "On alloys and other crystals with few anions or none in our tests, it missed measured formation enthalpies by 0.05 eV per atom and volumes by 1.5% on average. Its competing phases and elements may have used any of our builds. Put on one zero, their energies agreed within 0.13 meV per atom in nine of ten, but about one magnetic run in fifty ended in another state."}, "notes": ["The values with spin–orbit coupling rest on a further run, with no atom moved. All the others leave it out. In our tests on six compounds, our DFT code and VASP differed by 0.01 eV per atom on average in the coupling's effect on the formation energy.", "The hull is built from a list of measured and predicted phases of these elements, in the same method. Most of those were relaxed by a learned potential and then loosely by DFT, which in a few left the potential's cell as it was.", "In our tests the cohesive energies of 22 transition metals missed by 0.4 eV per atom on average, and a compound carries its elements' errors in proportion.", "Without spin–orbit coupling, which lowers free atoms of Tl, Pb, Bi and Po, the cohesive energy is too high.", "The states at the Fermi level are averaged over about 0.1 eV.", "A label such as Pd1 counts that element's sites, in the structure's order.", "Our list of phases has no other structure of this formula, so none was compared."], "values": {"formation_energy_eV_per_atom": -0.807, "energy_above_hull_meV_per_atom": 111, "cohesive_energy_eV_per_atom": 4.31, "band_gap_eV": 0.0, "states_at_fermi_level_per_eV_per_atom": 0.56, "unenhanced_sommerfeld_coefficient_mJ_per_K2_per_mol_of_atoms": 1.32, "density_g_per_cm3": 8.9, "volume_Å3_per_atom": 20.93, "magnetic_order": "none", "formation_energy_with_spin_orbit_eV_per_atom": -0.794, "band_gap_with_spin_orbit_eV": 0.0, "states_at_fermi_level_with_spin_orbit_per_eV_per_atom": 0.55, "dimensions_of_bonding": 3, "is_polar": false, "nearest_neighbours_Å": {"Pd–Ga": 2.47, "Pd–Bi": 2.74, "La–Pd": 3.35}, "neighbours": {"La": "8 Pd (4 at 3.35 and 4 at 3.37 Å), 6 Ga (4 at 3.43 and 2 at 3.52 Å) and 2 Bi at 3.52 Å", "Pd1 and Pd2": "4 Ga at 2.53 Å, 4 Pd at 3.17 Å and 4 La at 3.35 Å", "Pd3": "3 Ga (1 at 2.47 and 2 at 2.74 Å), 2 Bi at 2.74 Å and 4 La at 3.37 Å", "Ga1": "4 Pd at 2.74 Å, 4 Bi at 3.17 Å and 4 La at 3.52 Å [distorted cuboctahedron]", "Ga2": "5 Pd (1 at 2.47 and 4 at 2.53 Å) and 4 La at 3.43 Å", "Bi": "4 Pd at 2.74 Å, 4 Ga at 3.17 Å and 4 La at 3.52 Å [distorted cuboctahedron]"}, "shortest_distances_of_other_pairs_Å": {"Ga–Ga": 3.94}, "lowest_mixture_of_other_formulas": [{"formula": "LaPd6Ga4", "space_group": "P-6m2", "share_of_atoms": 0.55, "formation_energy_eV_per_atom": -0.795, "structure_is_from": "Alexandria"}, {"formula": "LaPd2Ga2", "space_group": "P4/nmm", "share_of_atoms": 0.25, "formation_energy_eV_per_atom": -0.87, "structure_is_from": "the Materials Project"}, {"formula": "LaBi", "space_group": "Fm-3m", "share_of_atoms": 0.2, "formation_energy_eV_per_atom": -1.312, "structure_is_from": "the Materials Project"}], "energy_above_that_mixture_meV_per_atom": 111}, "structure": {"cell": {"a": 4.484, "c": 10.409}, "sites": [["La", "2g", 0, 0.5, 0.2387], ["Pd", "1a", 0, 0, 0], ["Pd", "1b", 0.5, 0.5, 0], ["Pd", "2g", 0, 0.5, 0.6507], ["Ga", "1c", 0.5, 0.5, 0.5], ["Ga", "2g", 0, 0.5, 0.8877], ["Bi", "1d", 0, 0, 0.5]], "relaxed_in": "r²SCAN", "before_relaxation": {"source": "a calculated one from the Alexandria database", "space_group": "P-4m2", "cell": {"a": 4.39, "c": 11.01}, "sites": [["La", "2g", 0, 0.5, 0.2375], ["Pd", "1a", 0, 0, 0], ["Pd", "1b", 0.5, 0.5, 0], ["Pd", "2g", 0, 0.5, 0.6561], ["Ga", "1c", 0.5, 0.5, 0.5], ["Ga", "2g", 0, 0.5, 0.8818], ["Bi", "1d", 0, 0, 0.5]]}}, "notes_on_the_results": {"notes": ["DFT reaches this structure both by itself and after a learned potential has taken the relaxation's first steps. No distortion of lower symmetry was looked for, except any that an order of spins or orbitals brings, so the crystal may be unstable against one.", "The formation energy is relative to double hcp La, fcc Pd (ferromagnetic in r²SCAN, unlike the real metal; the moments lower that metal by about 10 meV per Pd atom), α-Ga and rhombohedral Bi.", "No lower state came from starting with parallel or opposed spins."]}, "run_times": {"relaxation_and_ground_state": ["The learned potential PET-MAD, first guess at the structure, which DFT may not use (10 atoms): 15 s on 4 vCPUs (AMD EPYC).", "Our DFT code, r²SCAN single point, 18 runs: from 20 s (10 atoms, 144 k-points, light settings) to 72 s (20 atoms, 72 k-points, spin-polarised, light settings) on 4 vCPUs (Intel Xeon), summing to 11 min.", "Our DFT code, r²SCAN single point, 4 runs (20 atoms, 72 k-points, spin-polarised, light settings): 17 to 30 s each on 16 vCPUs, summing to 90 s.", "Our DFT code, r²SCAN relaxation, 3 runs (10 atoms): from 12 s (196 k-points, 6 steps) to 43 s (432 k-points, 15 steps) on 16 vCPUs (AMD EPYC), summing to 70 s.", "Our DFT code, r²SCAN relaxation (10 atoms, 72 k-points, 4 steps): 15 s on 4 vCPUs (Intel Xeon).", "Our DFT code, r²SCAN single point with band energies (10 atoms, 216 k-points, bands at 121 k-points): 15 s on 16 vCPUs (AMD EPYC).", "Our DFT code, r²SCAN single point with density of states (10 atoms, 147 k-points, 1,176-point k-mesh for the density of states): 14 s on 16 vCPUs (AMD EPYC).", "Our DFT code, r²SCAN+SOC single point with density of states (10 atoms, 147 k-points, 1,176-point k-mesh for the density of states): 87 s on 16 vCPUs (Intel Xeon).", "Together these used 2.0 vCPU-hours."]}}